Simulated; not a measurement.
{"title": "Dissociative adsorption, on bare Al(111): MoOCl₄ dissociates at its bond to Cl", "sort": "dissociative adsorption", "process": "Steps of this sort occur in chemical vapour and atomic layer deposition. These molecules and this surface are one of many combinations that were calculated for comparison, and need not be a working process.", "equation": "MoOCl₄ → MoOCl₃* + Cl*", "notation": "A star marks what is bound to the surface.", "surface": "bare Al(111)", "molecules": ["MoOCl₄, tetrachlorooxomolybdenum"], "series": [{"series": "on several surfaces: MoOCl₄ dissociates at its bond to Cl", "what_changes": "the surface", "here": "bare Al(111)"}, {"series": "on bare Al(111): a precursor of Mo dissociates at its bond to Cl", "what_changes": "the rest of the precursor", "here": "MoOCl₄"}], "method": {"slab": "The slab was cut from the bulk crystal, with 4 atomic layers. The lowest 2 are held at the bulk's places. The cell has r²SCAN+rVV10's own lattice constants. For this record DFT relaxed all but the 32 held atoms of the slab's 64 (Al₆₄), in a periodic cell of 11.28 by 11.28 Å at 120° (1.10 nm²) that is 25 Å high.", "dft": "Plane-wave PAW DFT in our DFT code, with a cutoff of 540 eV (around which the plane waves fade out), a 3×3 mesh of k-points centred on Γ, Gaussian smearing of 0.2 eV and a dipole correction. Each gas is one molecule in a box, at the same cutoff. Structures were converged on r²SCAN+rVV10's own forces, to 0.03 eV/Å unless a doubt says otherwise, by our optimiser, in which a learned potential only chooses the next point. Each energy is then a single point with a search for lower electronic states, magnetic ones included. The values in rev-vdW-DF2 and RPBE are such single points on r²SCAN+rVV10's structures, and not those methods' own minima or saddles. RPBE has no dispersion term, so can put a state that dispersion binds, as it does a large adsorbed molecule, far too high.", "search": "Paths were searched with the potential PET-MAD (PET-MAD-S 1.6, learned from r²SCAN without spin), with D3(BJ) added. From 6 choices of reacting atoms it relaxed 224 poses with the bonds half made, tried to climb from 38 of them to saddles, and drove the bonds from 20 other starts, and found 15 paths, repeats included. The choices were of these sorts: over one Al atom; with the molecule's Mo brought to an Al atom bonded to nine Al, and its Cl to an Al atom bonded to nine Al; with only the ligand brought to an Al atom bonded to nine Al. A second learned potential made 192 further searches for saddles and relaxed 200 poses of the adsorbed gas. 5 of the lowest paths were then tried in DFT. The record gives one that runs downhill from the gas if there is one, and otherwise the lowest, preferring those without side reactions. Each saddle has a negative curvature in DFT, and was followed down on both sides. A lower path, or another reaction altogether, may exist. Any barrier between the gas and the path's start wasn't searched for in DFT.", "zero_point_terms": "They are harmonic, from the vibrations of 8 atoms at and around the reacting bonds, with all the others held. Each is for r²SCAN+rVV10's own states, and needn't suit a method whose value is between others.", "warnings": "The optimiser's points go through the program's interface for dynamics, which can warn of a trajectory's energy whenever the search jumps to an unrelated structure. A real change of electronic state at a given structure shows against its single point, and is then listed as a doubt."}, "known_errors": ["This sort of step missed our check against measurements. Against 10 barriers from the gas to the dissociation of H₂, CH₄ and NH₃ on elemental metals, derived from experiments, r²SCAN+rVV10 was off by 0.34 eV on average (55% of their mean size), and too low in 9. Of 24 differences over 0.3 eV between those cases, r²SCAN+rVV10 had the right sign in 24, and was off by 0.26 eV (35%) on average. Most of the references are for a rigid face, where ours relaxes. That of H₂ on Ru is on the way in from the gas, where ours is a later saddle. No precursor was checked.", "In 97 random steps of this kind, searched with one potential, a second search with twice the tries found a path more than 0.1 eV lower, or one with no barrier, in 16, where barriers averaged 0.9 eV. Three slower ones hadn't ended, and neither search can find a mechanism that wasn't among its routes.", "On our structures, mostly of non-metals, VASP's single points repeated 133 of r²SCAN+rVV10's barriers to 0.008 eV on average (1% of their mean size), and 159 reaction energies to 0.012 eV (1%). A finer k-mesh moved such values by under 0.01 eV on average (under 1%), and by 0.17 eV at most.", "Energies are electronic ones, extrapolated to no smearing, with no zero-point, thermal or entropy terms and no spin–orbit coupling. They hold for this slab and coverage, and the slab's size wasn't varied for this case."], "doubts": ["Some of these results are doubtful; see the notes after them."], "reacting_bonds": {"site_and_mechanism": "with the molecule's Mo brought to an Al atom bonded to nine Al, and its Cl to an Al atom bonded to nine Al", "bonds_to_break": ["Mo65–Cl68"], "pairs_that_the_search_drew_together": ["Mo65–Al51", "Cl68–Al52"]}, "outcome": "Two saddles were found on the path.", "values": [{"quantity": "barrier", "definition": "The energy of saddle 1 less that of the path's start. It's the path's largest rise from a minimum to a later saddle.", "eV": {"r²SCAN+rVV10": 0.04, "rev-vdW-DF2": 0.04, "RPBE": 0.03}, "agreement": "The slab's 2 methods with dispersion span 0.00 eV.", "zero_point_term_to_add_eV": {"r²SCAN+rVV10": 0.0}}, {"quantity": "saddle's energy from the gas", "definition": "The energy of saddle 1 less that of the reactants apart. It's negative where the saddle lies below the gas's level.", "eV": {"r²SCAN+rVV10": -3.3, "rev-vdW-DF2": -3.17, "RPBE": -1.67}, "agreement": "The slab's 2 methods with dispersion agree on the sign, and span 0.13 eV, or 4% of r²SCAN+rVV10's value. RPBE, without dispersion, has the same sign as r²SCAN+rVV10.", "zero_point_term_to_add_eV": {"r²SCAN+rVV10": 0.0}}, {"quantity": "reverse barrier", "definition": "The energy of saddle 1 less that of the path's end. It's the largest such rise on the way back from the path's end.", "eV": {"r²SCAN+rVV10": 0.22, "rev-vdW-DF2": 0.2, "RPBE": 0.25}, "agreement": "The slab's 2 methods with dispersion span 0.02 eV, or 9% of r²SCAN+rVV10's value.", "zero_point_term_to_add_eV": {"r²SCAN+rVV10": 0.0}}, {"quantity": "adsorption energy", "definition": "The energy of the path's start less that of the reactants apart. It's negative where the gas binds, before it reacts. Only places near the reacting sites were searched.", "eV": {"r²SCAN+rVV10": -3.34, "rev-vdW-DF2": -3.21, "RPBE": -1.71}, "agreement": "The slab's 2 methods with dispersion agree on the sign, and span 0.13 eV, or 4% of r²SCAN+rVV10's value. RPBE, without dispersion, has the same sign as r²SCAN+rVV10.", "zero_point_term_to_add_eV": {"r²SCAN+rVV10": 0.0}}, {"quantity": "reaction energy", "definition": "The energy of the path's end less that of the reactants apart. It's negative where the step releases energy. The product is the minimum in which this path ends, and may not be the lowest.", "eV": {"r²SCAN+rVV10": -3.52, "rev-vdW-DF2": -3.37, "RPBE": -1.92}, "agreement": "The slab's 2 methods with dispersion agree on the sign, and span 0.15 eV, or 4% of r²SCAN+rVV10's value. RPBE, without dispersion, has the same sign as r²SCAN+rVV10.", "zero_point_term_to_add_eV": {"r²SCAN+rVV10": 0.0}}], "rate_constants": {"about": "log₁₀ of rates in s⁻¹ over one saddle at one site, by harmonic transition-state theory. Each takes its method's energies, and r²SCAN+rVV10's quantum vibrations of the atoms that the zero-point terms cover, with those under 50 cm⁻¹ raised to that. The spread is that of the methods with dispersion. It isn't the whole error, since tunnelling, other paths, anharmonic motion and the other atoms' entropy are left out. None is given where a barrier is too low for the theory, or from a molecule that the method binds by under 3kT. They haven't been checked against measurements, and aren't rates of growth or etching.", "tables": [{"of": "From the path's start over saddle 1. The molecule can desorb instead, so this doesn't rank gases by how readily they react.", "rates": [{"celsius": 100, "log10_per_second": {"r²SCAN+rVV10": 11.8, "rev-vdW-DF2": 11.8, "RPBE": null}, "spread_in_decades": 0.0}, {"celsius": 200, "log10_per_second": {"r²SCAN+rVV10": 11.9, "rev-vdW-DF2": 11.9, "RPBE": null}, "spread_in_decades": 0.0}, {"celsius": 300, "log10_per_second": {"r²SCAN+rVV10": 12.0, "rev-vdW-DF2": 12.0, "RPBE": null}, "spread_in_decades": 0.0}, {"celsius": 400, "log10_per_second": {"r²SCAN+rVV10": 12.1, "rev-vdW-DF2": 12.1, "RPBE": null}, "spread_in_decades": 0.0}]}, {"of": "Backwards from the path's end over saddle 1.", "rates": [{"celsius": 100, "log10_per_second": {"r²SCAN+rVV10": 8.9, "rev-vdW-DF2": 9.2, "RPBE": 8.5}, "spread_in_decades": 0.3}, {"celsius": 200, "log10_per_second": {"r²SCAN+rVV10": 9.5, "rev-vdW-DF2": 9.8, "RPBE": 9.2}, "spread_in_decades": 0.3}, {"celsius": 300, "log10_per_second": {"r²SCAN+rVV10": 9.9, "rev-vdW-DF2": 10.2, "RPBE": 9.7}, "spread_in_decades": 0.3}, {"celsius": 400, "log10_per_second": {"r²SCAN+rVV10": 10.2, "rev-vdW-DF2": 10.4, "RPBE": 10.0}, "spread_in_decades": 0.2}]}]}, "notes": ["In the potential, 1 of the 15 paths that were found reached the product with no saddle."], "states": {"about": "All of these are r²SCAN+rVV10's, unless a key names another method. An atom's number is its place in the cell, and a bonded neighbour is any atom within about 1.3 times the sum of the covalent radii, which at a saddle can be a mere contact. Energies count from the surface before the step, with any arriving gas far away. An imaginary wavenumber is from DFT's curvature along a direction that the optimiser's model gave, so its size is a lower limit. Bader's charges are left out where their basins were doubtful, and on a slab with covalent bonds between like atoms, where their signs can mislead. Löwdin's are on another scale, and are too positive by the electrons that their orbitals miss, as their mean shows. Atoms' moments are Hirshfeld's. Where a molecule has no bound empty level, its LUMO is a state of its box. The dipole is the whole cell's, and is positive where its positive end is on top.", "in_order": [{"state": "the surface before the step", "is": "a minimum", "bonded_neighbours_Å": {"Al51": "9 Al at 2.82 to 2.83", "Al52": "9 Al at 2.82 to 2.83"}, "loewdin_charges_e": {"Al51": 0.05, "Al52": 0.05, "mean of all atoms": 0.05}, "work_function_eV": 4.14, "dipole_e_Å": 0.0}, {"state": "the arriving gas", "is": "a molecule of MoOCl₄", "lengths_Å": {"Mo65–Cl68": 2.29}, "bonded_neighbours_Å": {"Mo65": "O66 1.65, Cl70 2.29, Cl67 2.29, Cl69 2.29, Cl68 2.29", "Cl68": "Mo65 2.29"}, "bader_charges_e": {"Mo65": 2.39, "Cl68": -0.44}, "loewdin_charges_e": {"Mo65": 1.43, "Cl68": -0.23, "mean of all atoms": 0.04}, "homo_lumo_gap_eV": {"r²SCAN+rVV10": 1.66}}, {"state": "the path's start", "is": "a minimum", "energy_eV": -3.34, "lengths_Å": {"Mo65–Cl68": 2.65, "Mo65–Al51": 2.68, "Cl68–Al52": 2.29}, "bonded_neighbours_Å": {"Al51": "Mo65 2.68, 9 Al at 2.69 to 2.96", "Al52": "Cl68 2.29, 9 Al at 2.77 to 2.95", "Mo65": "O66 1.77, Cl69 2.32, Cl67 2.46, Cl70 2.52, Cl68 2.65, Al51 2.68, Al63 2.94, Al62 3.08", "Cl68": "Al52 2.29, Mo65 2.65"}, "bader_charges_e": {"Al51": 0.19, "Al52": 0.62, "Mo65": 1.26, "Cl68": -0.78, "sum over the atoms from the gas": -2.65}, "loewdin_charges_e": {"Al51": -0.1, "Al52": 0.19, "Mo65": 1.05, "Cl68": -0.23, "mean of all atoms": 0.05}, "work_function_eV": 5.25, "dipole_e_Å": -0.72, "other_bonds_since_the_reactants": "Al55–Cl70, Al62–Mo65, Al62–O66, Al63–Mo65 and Al63–Cl67 formed"}, {"state": "saddle 1", "is": "a saddle", "energy_eV": -3.3, "lengths_Å": {"Mo65–Cl68": 2.66, "Mo65–Al51": 2.71, "Cl68–Al52": 2.3}, "imaginary_wavenumber_per_cm": 55, "bonded_neighbours_Å": {"Al51": "Mo65 2.71, 9 Al at 2.73 to 2.94", "Al52": "Cl68 2.30, 9 Al at 2.79 to 2.95", "Mo65": "O66 1.77, Cl69 2.31, Cl70 2.47, Cl67 2.48, Cl68 2.66, Al51 2.71, Al63 2.89, Al62 3.05", "Cl68": "Al52 2.30, Mo65 2.66"}, "loewdin_charges_e": {"Al51": -0.06, "Al52": 0.19, "Mo65": 1.05, "Cl68": -0.23, "mean of all atoms": 0.05}, "work_function_eV": 5.29, "dipole_e_Å": -0.74, "other_bonds_since_the_reactants": "Al62–Mo65, Al62–O66, Al63–Mo65 and Al63–Cl67 formed"}, {"state": "intermediate 1", "is": "a minimum", "energy_eV": -3.41, "lengths_Å": {"Mo65–Cl68": 2.75, "Mo65–Al51": 2.69, "Cl68–Al52": 2.3}, "other_bonds_since_the_reactants": "Al50–Cl70, Al62–Mo65, Al62–O66, Al63–Mo65 and Al63–Cl67 formed"}, {"state": "saddle 2", "is": "a saddle", "energy_eV": -3.39, "lengths_Å": {"Mo65–Cl68": 3.16, "Mo65–Al51": 2.65, "Cl68–Al52": 2.23}, "imaginary_wavenumber_per_cm": 60, "bonded_neighbours_Å": {"Al51": "Mo65 2.65, 9 Al at 2.78 to 2.97", "Al52": "Cl68 2.23, 9 Al at 2.80 to 2.99", "Mo65": "O66 1.77, Cl69 2.29, Cl67 2.46, Cl70 2.54, Al51 2.65, Al62 2.90, Al63 2.90", "Cl68": "Al52 2.23"}, "loewdin_charges_e": {"Al51": -0.08, "Al52": 0.21, "Mo65": 1.02, "Cl68": -0.28, "mean of all atoms": 0.05}, "moments_muB": {"cell": 0.42, "Al51": 0.01, "Al52": 0.0, "Mo65": 0.34, "Cl68": 0.01}, "work_function_eV": 5.21, "dipole_e_Å": -0.71, "other_bonds_since_the_reactants": "Al50–Cl70, Al62–Mo65, Al62–O66, Al63–Mo65 and Al63–Cl67 formed"}, {"state": "the path's end", "is": "a minimum", "energy_eV": -3.52, "lengths_Å": {"Mo65–Cl68": 4.23, "Mo65–Al51": 2.57, "Cl68–Al52": 2.22}, "bonded_neighbours_Å": {"Al51": "Mo65 2.57, 9 Al at 2.79 to 3.01", "Al52": "Cl68 2.22, 9 Al at 2.82 to 3.00", "Mo65": "O66 1.80, Cl69 2.28, Cl67 2.45, Cl70 2.54, Al51 2.57, Al62 2.79, Al63 2.92", "Cl68": "Al52 2.22"}, "loewdin_charges_e": {"Al51": -0.07, "Al52": 0.23, "Mo65": 0.97, "Cl68": -0.28, "mean of all atoms": 0.05}, "work_function_eV": 5.07, "dipole_e_Å": -0.63, "other_bonds_since_the_reactants": "Al50–Cl70, Al62–Mo65, Al62–O66, Al63–Mo65 and Al63–Cl67 formed"}]}, "structures": {"about": "Positions in Å of the reacting groups and the atoms that hold them, with the vacuum along +z. The slab is periodic in its plane, so two bonded atoms may be printed a cell apart. The minima and saddles are r²SCAN+rVV10's.", "the path's start": "Al50 4.27 -0.88 12.75; Al51 2.80 1.69 12.76; Al52 1.41 4.12 13.05; Al55 5.57 1.60 13.11; Al62 1.46 -0.89 13.06; Al63 -0.06 1.65 13.22; Mo65 1.99 1.19 15.27; O66 1.82 -0.51 14.83; Cl67 -0.45 1.39 15.55; Cl68 1.82 3.83 15.28; Cl69 2.18 1.61 17.54; Cl70 4.51 1.30 15.34", "saddle 1": "Al50 4.27 -0.84 12.86; Al51 2.81 1.67 12.83; Al52 1.41 4.11 13.06; Al55 5.63 1.63 12.89; Al62 1.42 -0.91 13.02; Al63 -0.08 1.66 13.21; Mo65 1.83 1.09 15.29; O66 1.55 -0.60 14.83; Cl67 -0.61 1.43 15.52; Cl68 1.83 3.75 15.29; Cl69 2.00 1.54 17.55; Cl70 4.27 0.76 15.36", "saddle 2": "Al50 4.26 -0.81 13.09; Al51 2.81 1.65 12.93; Al52 1.41 4.13 13.12; Al55 5.65 1.65 12.80; Al62 1.36 -0.94 12.99; Al63 -0.05 1.66 13.19; Mo65 1.83 0.82 15.25; O66 1.28 -0.81 14.83; Cl67 -0.52 1.52 15.51; Cl68 1.77 3.98 15.31; Cl69 2.28 1.47 17.40; Cl70 4.13 -0.24 15.35", "the path's end": "Al50 4.23 -0.81 13.08; Al51 2.81 1.69 12.96; Al52 1.41 4.13 13.15; Al55 5.64 1.64 12.82; Al62 1.34 -0.94 13.03; Al63 0.00 1.67 13.20; Mo65 1.93 0.74 15.18; O66 1.25 -0.90 14.87; Cl67 -0.31 1.67 15.52; Cl68 1.34 4.93 15.22; Cl69 2.69 2.01 16.92; Cl70 4.16 -0.46 15.35"}, "notes_on_the_results": {"doubts": ["Off the path, the search met a minimum at -4.11 eV in r²SCAN+rVV10, in which bonds have already changed (Al50–O66, Al51–O66, Al55–Mo65 and Al55–O66 formed, and Mo65–O66 lengthened by over a fifth). So there may be an easier way, and no value counts from it.", "Another proposed path, which might be lower, came to nothing in DFT. It reacted in another way first.", "At saddle 1 none of the step's own bonds is clearly forming or breaking: each is either well beyond a bond's length or little changed by the unstable mode, in which Cl70 moves most. So it's either a very loose saddle or that of another motion on the way, such as a group's turning. Values that rest on it are this path's, and a better path may lie lower.", "The single point of intermediate 1 has a force of 0.40 eV/Å, where the run that made its structure had 0.02. That run had no spin, and the single point has moments.", "The single point of saddle 2 has a force of 0.23 eV/Å, where the run that made its structure had 0.01. That run had no spin, and the single point has moments."]}, "run_times": ["search for the step's paths with the learned potential PET-MAD and D3(BJ) (70 atoms): 3,206 s on 16 vCPUs (Intel Xeon).", "first guesses at the step's saddles with the learned potential PET-MAD and D3(BJ) (70 atoms): 176 s on 16 vCPUs (AMD EPYC).", "searches for saddles and their ends with a learned potential, and not DFT, 3 runs (70 atoms): 29 to 138 s each on one shared H100.", "turning groups about their bonds, with no energies: 2 s on 4 vCPUs (Intel Xeon).", "relaxations with a learned potential, and not DFT, 2 runs (70 atoms): 38 to 49 s each on one shared H100.", "checks of the proposed structures with the learned potential PET-MAD and D3(BJ), 2 runs (70 atoms): 14 to 113 s each on 8 vCPUs (Intel Xeon).", "r²SCAN+rVV10 relaxation in our DFT code, with the learned potential PET-MAD choosing the steps, 8 runs (64 to 70 atoms): 37 to 648 s each on 16 vCPUs (AMD EPYC, Intel Xeon, Intel Xeon Platinum 8488C).", "r²SCAN+rVV10 single point in our DFT code, with a search for lower electronic states, 13 runs (64 to 70 atoms): 185 to 1,096 s each on 16 vCPUs (AMD EPYC, AMD EPYC 9R45, Intel Xeon).", "r²SCAN+rVV10 relaxation of a molecule in our DFT code, with the learned potential PET-MAD choosing the steps (6 atoms): 42 s on 8 vCPUs (Intel Xeon).", "r²SCAN+rVV10 single point of a molecule in our DFT code, with a search for lower electronic states (6 atoms): 60 s on 8 vCPUs (AMD EPYC).", "r²SCAN+rVV10 search for saddles and their ends in our DFT code, with the learned potential PET-MAD choosing the steps, 5 runs (70 atoms): 590 to 14,023 s each on 16 vCPUs (AMD EPYC, Intel Xeon).", "search for the lowest product with the learned potential PET-MAD and D3(BJ) (70 atoms): 273 s on 16 vCPUs (Intel Xeon).", "rev-vdW-DF2 single point of a molecule in our DFT code, with a search for lower electronic states (6 atoms): 39 s on 8 vCPUs (AMD EPYC).", "RPBE single point of a molecule in our DFT code, with a search for lower electronic states (6 atoms): 21 s on 8 vCPUs (AMD EPYC).", "rev-vdW-DF2 single point in our DFT code, with a search for lower electronic states, 2 runs (64 to 70 atoms): 95 to 329 s each on 16 vCPUs (AMD EPYC, Intel Xeon).", "RPBE single point in our DFT code, with a search for lower electronic states, 2 runs (64 to 70 atoms): 164 to 249 s each on 16 vCPUs (Intel Xeon).", "rev-vdW-DF2 single points on 4 structures in our DFT code, with a search for lower electronic states (70 atoms): 1,313 s on 16 vCPUs (Intel Xeon).", "RPBE single points on 4 structures in our DFT code, with a search for lower electronic states (70 atoms): 716 s on 16 vCPUs (Intel Xeon).", "r²SCAN+rVV10 force constants by finite differences in our DFT code, 6 runs (64 to 70 atoms): 149 to 3,662 s each on 16 vCPUs (Intel Xeon).", "r²SCAN+rVV10 force constants by finite differences in our DFT code (6 atoms): 194 s on 8 vCPUs (AMD EPYC)."]}